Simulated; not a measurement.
{"formula": "K4NaCl5", "space_group": "R-3m", "property": "band gap", "method": {"name": "HSE06, without phonons or spin–orbit coupling, but for the values that name the coupling", "program": "dft"}, "caution": "The crystal's structure or ground state is in some doubt; see the notes after the results.", "values": {"band_gap_eV": 6.51, "gap_type": "direct", "valence_top_at": "Γ", "conduction_bottom_at": "Γ", "least_direct_gap_eV": 6.51, "band_gap_with_spin_orbit_eV": 6.48}, "structure": {"cell": {"a": 4.301, "c": 53.249}, "sites": [["K", "6c", 0, 0, 0.2014], ["K", "6c", 0, 0, 0.3958], ["Na", "3a", 0, 0, 0], ["Cl", "3b", 0, 0, 0.5], ["Cl", "6c", 0, 0, 0.0972], ["Cl", "6c", 0, 0, 0.3056]], "relaxed_in": "r²SCAN+rVV10", "starting_structure": "a calculated one from the Materials Project"}, "ground_state": {"method": "r²SCAN+rVV10", "program": "dft", "energy_above_hull_meV_per_atom": 12, "band_gap_eV": 5.74, "magnetic_order": "none"}, "notes_on_the_results": {"notes": ["The gap with spin–orbit coupling is HSE06's, less the 0.03 eV that the coupling takes from the gap in r²SCAN on this structure.", "The remaining notes are on the crystal's structure and ground state.", "Learned potentials relaxed some other structures of this formula and put them higher, and DFT didn't calculate them, so one may still be lower."], "on_the_method": {"known_error": "In our tests on 19 halides to which it gave over 6 eV, HSE06 was 2 eV narrower than the measured gap on average."}}, "run_times": {"this_property": ["HSE06 single point with band energies (10 atoms, 25 k-points, bands at 3 k-points): 23 s on 16 vCPUs (Intel Xeon).", "r²SCAN single point, 2 runs (10 atoms): 9 s (49 k-points) and 22 s (169 k-points) on 4 vCPUs (Intel Xeon).", "r²SCAN single point with band energies, 2 runs (10 atoms, 49 k-points): 8 s (bands at 4 k-points) and 13 s (bands at 28 k-points) on 4 vCPUs (Intel Xeon).", "r²SCAN+SOC single point with band energies (10 atoms, 49 k-points, with a search for the band edges over many further k-points): 22 s on 16 vCPUs (Intel Xeon).", "Together these used 15 vCPU-minutes.", "Of these, the runs added for a study of the band edges with spin–orbit coupling (methods run: r²SCAN, r²SCAN+SOC) used 9.3 vCPU-minutes.", "A calculation may also rest on runs that weren't added for it."]}}